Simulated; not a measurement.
{"formula": "MgAg6Zn2", "space_group": "C2/c", "property": "Bader charges", "method": {"name": "r²SCAN, with Bader's analysis of the density", "program": "our DFT code", "known_error": "In our tests on over 100 crystals, our DFT code's and VASP's mean charges of an element differed by 0.01 e in the median, and by about 0.3 e at most, in perchlorates, where our DFT code's match a calculation with all the electrons."}, "notes": ["Sites are numbered by element in the order of the structure's list, and are given only where an element's atoms differ by 0.05 e or more.", "A Bader charge is not an oxidation state: in a salt it's usually smaller, and in an alloy it also counts how the atoms share the space.", "Our own script averages the atoms' charges, and gives any maximum of the density on a bond between two like atoms of a non-metal or metalloid to those atoms.", "Electrons between the atoms, as in an electride, count as an atom's unless the density has a maximum there."], "structure": {"cell": {"a": 13.113, "b": 9.512, "c": 4.881, "beta": 97.79}, "sites": [["Mg", "4e", 0, 0.1222, 0.25], ["Ag", "8f", 0.0562, 0.3778, 0.5257], ["Ag", "8f", 0.1162, 0.1295, 0.8026], ["Ag", "8f", 0.2287, 0.1229, 0.347], ["Zn", "8f", 0.1636, 0.3711, 0.093]], "relaxed_in": "r²SCAN", "starting_structure": "a calculated one from the Alexandria database"}, "values": {"mean_charges_e": {"Mg": 1.57, "Ag": -0.36, "Zn": 0.3}, "charges_of_unlike_sites_e": {"Ag1": -0.28, "Ag2": -0.56, "Ag3": -0.25}, "mean_basin_volumes_Å3": {"Mg": 6.1, "Ag": 19.5, "Zn": 13.8}}, "ground_state": {"method": "r²SCAN", "program": "our DFT code", "energy_above_hull_meV_per_atom": 37, "magnetic_order": "none"}, "run_times": {"this_property": ["Our DFT code, r²SCAN single point with Bader charges (18 atoms, 288 k-points): 29 s on 16 vCPUs (Intel Xeon)."]}}